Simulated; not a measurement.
{"guest": "Cu", "face": "CoSi(100)", "about": "Cu in place of Si, from the face inwards. That bears on whether it gathers at the face of a growing film of CoSi, or is buried in it. The face was cut from the crystal with a = 4.42 Å, with Co and Si outermost. In r²SCAN+rVV10 a thinner clean slab has a lower magnetic state, which isn't used.", "method": "Plane-wave PAW DFT in VASP 6.6.1, with its usual datasets at 450 eV. rev-vdW-DF2 made the structures, from the proposals of the learned potential PET-MAD. RPBE, BEEF-vdW and r²SCAN+rVV10 are single points on those, with all lengths scaled to each one's own lattice. The face is an ideal one, in a small cell with no other defect, and energies are electronic unless they say otherwise. The slab is Co40Si40, 9.7 Å thick with its lowest 24 atoms held, in a cell of 0.78 nm² by 23.3 Å. Its k-mesh is 3×3 for structures and 4×4 shifted for energies, which are extrapolated from a Gaussian smearing of 0.2 eV, and have a dipole correction. The slab's runs have no spin, and each state was tested for a magnet from one start in rev-vdW-DF2. Against rev-vdW-DF2's, lengths are +0.9% in RPBE, +0.3% in BEEF-vdW, -0.9% in r²SCAN+rVV10. The guest is counted from solid Cu, and the atom that it replaces from solid Si, which needn't be in equilibrium with this compound.", "search": "One Si atom was replaced in each of 4 of its planes. At each site, PET-MAD relaxed 32 starts up to 1.5 Å off the site, and DFT the lowest one or two that stayed within 2.4 Å of it and left the other atoms on theirs. Any structure in which whole planes of the film had slid was set aside, even if lower, since these values are for the unfaulted film. The guest may be lower between the atoms, on top of the face, or where a neighbour has filled the site, none of which is sought here, and nor is any barrier.", "known_errors": ["Our check against measurements, mostly quoted ones, had only lone atoms in pure metals, with no halogen and only two on a lattice site. It added the interstitials' zero-point energies. For the deepest H's energy against the enthalpy of solution in the bulk, in 14 cases (H), rev-vdW-DF2 was off by a mean 0.11 eV (24% of their mean size), and by 21% in the changes between them, which met our mark. The first figure is 42% in RPBE, 52% in BEEF-vdW and 23% in r²SCAN+rVV10. For the face's state against the deepest, beside the enthalpy of segregation, in 15 cases (C, S, Si and H), rev-vdW-DF2 was off by a mean 0.29 eV (23% of their mean size), and by 56% in the changes between them, which missed our mark. The first figure is 25% in RPBE, 25% in BEEF-vdW and 30% in r²SCAN+rVV10. Those on a lattice site were off by 0.70 eV (50%) and 0.75 eV (79%), against measurements that we had marked beforehand as weak.", "In random samples, the differences between a case's states and tops moved by a mean 0.01 eV (1% of their mean size) and at most 0.10 eV, in 174 cases, with two more k-points each way in rev-vdW-DF2. Lone atoms' formation energies then moved by a mean 0.01 eV (1% of their mean size) and at most 0.14 eV, in 171 cases. The Bader charges' grid wasn't tested.", "Our DFT code, a second code with its own datasets, differed on the energies between states and tops by a mean 0.02 eV (1% of their mean size) and at most 0.14 eV, in 122 cases, and in r²SCAN+rVV10 by a mean 0.02 eV (1% of their mean size) and at most 0.15 eV, in 122 cases. It didn't repeat the formation energies.", "On lattice sites, a larger slab moved those differences in rev-vdW-DF2 by a mean 0.11 eV (13% of their mean size) and at most 0.53 eV, in 18 cases, and the formation energies by a mean 0.09 eV (5% of their mean size) and at most 0.59 eV, in 20 cases.", "Between the atoms, a larger slab moved those differences in rev-vdW-DF2 by a mean 0.08 eV (4% of their mean size) and at most 0.37 eV, in 9 cases, and the formation energies by a mean 0.05 eV (4% of their mean size) and at most 0.20 eV, in 9 cases.", "With three times the starts, on the same potential, 1 of 119 states and 1 of 15 tops were new or over 0.05 eV lower."], "sites": [{"site_under_the_outermost_atoms_Å": 0.0, "the_guest_lies": "in the site", "formation_energy_eV": {"rev-vdW-DF2": 1.67, "RPBE": 1.56, "BEEF-vdW": 1.55, "r²SCAN+rVV10": 1.87, "range": "0.32 eV, 19% of their mean size", "signs": "agree"}, "energy_over_that_at_4.4_Å_eV": {"rev-vdW-DF2": 0.04, "RPBE": -0.06, "BEEF-vdW": -0.12, "r²SCAN+rVV10": 0.1, "range": "0.22 eV, of values near zero", "signs": "differ"}, "in_rev-vdW-DF2": {"move_off_the_site_Å": 0.13, "height_over_the_clean_face's_outermost_atoms_Å": 0.08, "nearest_neighbours_Å": {"Co": [2.45, 2.47, 2.48, 2.48, 2.5], "Si": [2.54, 2.63, 2.68]}, "bader_charge_e": -0.02, "largest_move_of_a_film_atom_Å": 0.12, "it_and_its_neighbours_Å": "Cu 0.00 0.00 0.08; Co -0.92 2.27 -0.04; Co 2.27 -0.04 -0.90; Co -0.93 -2.29 -0.10; Co -2.29 -0.08 -0.86; Co 0.00 -1.00 -2.20; Si 1.31 2.06 -0.60; Si -0.84 1.23 -2.09; Si 1.30 -2.23 -0.63"}}, {"site_under_the_outermost_atoms_Å": 0.6, "the_guest_lies": "in the site", "formation_energy_eV": {"rev-vdW-DF2": 1.58, "RPBE": 1.51, "BEEF-vdW": 1.51, "r²SCAN+rVV10": 1.75, "range": "0.24 eV, 15% of their mean size", "signs": "agree"}, "energy_over_that_at_4.4_Å_eV": {"rev-vdW-DF2": -0.05, "RPBE": -0.1, "BEEF-vdW": -0.17, "r²SCAN+rVV10": -0.02, "range": "0.15 eV, of values near zero", "signs": "too near zero to tell"}, "in_rev-vdW-DF2": {"move_off_the_site_Å": 0.04, "height_over_the_clean_face's_outermost_atoms_Å": -0.63, "nearest_neighbours_Å": {"Co": [2.38, 2.4, 2.42, 2.48, 2.5, 2.61], "Si": [2.58, 2.72, 2.72, 2.79, 2.8]}, "bader_charge_e": 0.02, "largest_move_of_a_film_atom_Å": 0.15, "it_and_its_neighbours_Å": "Cu 0.00 0.00 -0.63; Co 2.29 0.07 0.01; Co -2.32 0.08 -0.06; Co 0.83 -2.26 -0.85; Co 0.83 2.32 -0.88; Co -1.39 1.37 -2.20; Si -1.40 -2.08 -0.04; Co -0.09 -0.90 -3.09; Si 2.13 -0.81 -2.11; Si -1.41 2.25 -0.05; Si -2.20 -0.80 -2.15; Si 0.78 1.35 -2.95"}}, {"site_under_the_outermost_atoms_Å": 3.0, "the_guest_lies": "in the site", "formation_energy_eV": {"rev-vdW-DF2": 1.66, "RPBE": 1.64, "BEEF-vdW": 1.69, "r²SCAN+rVV10": 1.8, "range": "0.16 eV, 9% of their mean size", "signs": "agree"}, "energy_over_that_at_4.4_Å_eV": {"rev-vdW-DF2": 0.03, "RPBE": 0.02, "BEEF-vdW": 0.01, "r²SCAN+rVV10": 0.03, "range": "0.02 eV, of values near zero", "signs": "too near zero to tell"}, "in_rev-vdW-DF2": {"move_off_the_site_Å": 0.01, "height_over_the_clean_face's_outermost_atoms_Å": -2.97, "nearest_neighbours_Å": {"Co": [2.42, 2.43, 2.44, 2.45, 2.5, 2.51, 2.52], "Si": [2.62, 2.64, 2.66, 2.67, 2.67, 2.69]}, "bader_charge_e": 0.0, "largest_move_of_a_film_atom_Å": 0.16, "it_and_its_neighbours_Å": "Cu 0.00 0.00 -2.97; Co -2.26 0.02 -2.12; Co 1.40 -1.39 -4.40; Co -0.06 0.95 -0.73; Co -0.94 2.26 -3.00; Co 2.35 -0.03 -2.12; Co -0.93 -2.32 -3.06; Co 0.07 0.91 -5.32; Si 1.33 -2.13 -2.22; Si 1.30 2.15 -2.18; Si -2.14 0.81 -4.33; Si -0.78 -1.35 -5.14; Si 2.15 0.79 -4.35; Si -0.83 -1.29 -0.77"}}, {"site_under_the_outermost_atoms_Å": 4.4, "the_guest_lies": "in the site", "formation_energy_eV": {"rev-vdW-DF2": 1.63, "RPBE": 1.62, "BEEF-vdW": 1.68, "r²SCAN+rVV10": 1.77, "range": "0.15 eV, 9% of their mean size", "signs": "agree"}, "in_rev-vdW-DF2": {"move_off_the_site_Å": 0.03, "height_over_the_clean_face's_outermost_atoms_Å": -4.39, "nearest_neighbours_Å": {"Co": [2.43, 2.43, 2.43, 2.44, 2.49, 2.5, 2.5], "Si": [2.63, 2.64, 2.65, 2.65, 2.67, 2.69]}, "bader_charge_e": -0.01, "largest_move_of_a_film_atom_Å": 0.14, "it_and_its_neighbours_Å": "Cu 0.00 0.00 -4.39; Co 0.03 -0.92 -6.64; Co 1.39 1.40 -2.97; Co -2.27 0.03 -5.28; Co -0.91 -2.27 -4.34; Co 0.08 -0.90 -2.07; Co -0.91 2.33 -4.32; Co 2.33 0.06 -5.28; Si 1.34 2.13 -5.16; Si 1.32 -2.15 -5.17; Si -0.82 1.32 -6.54; Si -2.13 -0.81 -3.04; Si -0.78 1.35 -2.22; Si 2.16 -0.79 -3.01"}}], "doubts": ["Some of these results are doubtful; see the notes after them."], "notes_on_the_results": {"doubts": ["The clean slab may be a magnet, as its test with spin gave no usable energy."]}, "run_times": ["rev-vdW-DF2 single points on a crystal at several volumes in VASP, 3 runs (1 to 8 atoms): 395 to 525 s each on 16 vCPUs (AMD EPYC).", "RPBE single points on a crystal at several volumes in VASP, 3 runs (1 to 8 atoms): 23 to 93 s each on 16 vCPUs (AMD EPYC).", "BEEF-vdW single points on a crystal at several volumes in VASP, 3 runs (1 to 8 atoms): 333 to 598 s each on 16 vCPUs (AMD EPYC).", "r²SCAN+rVV10 single points on a crystal at several volumes in VASP, 3 runs (1 to 8 atoms): 81 to 367 s each on 16 vCPUs (AMD EPYC).", "a search with the learned potential PET-MAD, 5 runs (80 atoms): 70 to 114 s each on 16 vCPUs (AMD EPYC).", "rev-vdW-DF2 relaxation of a slab in VASP, with the learned potential PET-MAD choosing the steps, 6 runs (80 atoms): 688 to 1,254 s each on 16 vCPUs (AMD EPYC, Intel Xeon).", "rev-vdW-DF2 single point on a slab in VASP, with Bader's charges by critic2, 5 runs (80 atoms): 538 to 1,206 s each on 16 vCPUs (AMD EPYC, Intel Xeon).", "RPBE, BEEF-vdW and r²SCAN+rVV10 single points on a slab in VASP, 5 runs (80 atoms): 2,099 to 4,650 s each on 16 vCPUs (AMD EPYC).", "rev-vdW-DF2 test for spin in VASP, 5 runs (80 atoms): 2,189 to 9,043 s each on 16 vCPUs (AMD EPYC, Intel Xeon)."]}